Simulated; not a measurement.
{"formula": "CrMnPt6", "space_group": "P4/mmm", "property": "magnetocrystalline anisotropy and orbital moments", "method": {"name": "r²SCAN with spin–orbit coupling, in the projected form, by second variation, summed by tetrahedra", "program": "dft", "known_error": "On 20 ferromagnetic metals in our tests, given their measured structures and orders, it had the measured easy direction for 16 and the anisotropy constant within a factor of two for 10, but another order can reverse its sign. r²SCAN has no unique form for spins that can tilt. On 60 random magnets with small cells, in the DFT code but with smearing, older PAW data and coarser k-meshes, the spin–orbit part in its multicollinear form, which we trust less, differed from the projected form's by a median of 21%, and had the other sign for 6. In the projected form, second variation came within 10% of self-consistent runs for 56 of the 58 of those that had both."}, "notes": ["With so heavy an element, second variation can be a third off a self-consistent result.", "The anisotropy is for 0 K, and includes the dipolar energy. We haven't tested the orbital moments against measurements.", "An element's sites are numbered as they come in the structure.", "The remaining notes are on the crystal's structure and ground state.", "r²SCAN puts the magnetic metals Cr, Fe and Co too low in energy beside many of their compounds, so one that has been made can seem unstable, most of all where that element is among its competing phases.", "r²SCAN can give a metal moments that are too large, or that the real one lacks, and can choose the wrong order."], "caution": "The crystal's structure or ground state is in some doubt; see the notes after the results.", "values": {"anisotropy_constant_MJ_per_m3": 0.89, "anisotropy_energy_meV_per_magnetic_atom": 0.33, "easy_axis": "c", "direction_is_clear_of_the_k_point_error": true, "orbital_moments_μB": {"spins along c": {"Cr": 0.096, "Mn": 0.032, "Pt1": -0.054, "Pt2": 0.022, "Pt3": 0.016}, "spins along [110]": {"Cr": 0.112, "Mn": 0.032, "Pt1": -0.03, "Pt2": 0.026, "Pt3": 0.013}}}, "structure": {"cell": {"a": 3.903, "c": 7.826}, "sites": [["Cr", "1a", 0, 0, 0], ["Mn", "1b", 0, 0, 0.5], ["Pt", "1c", 0.5, 0.5, 0], ["Pt", "1d", 0.5, 0.5, 0.5], ["Pt", "4i", 0, 0.5, 0.2483]], "relaxed_in": "r²SCAN", "starting_structure": "a calculated one from the Materials Project"}, "ground_state": {"method": "r²SCAN", "program": "dft", "energy_above_hull_meV_per_atom": 4, "magnetic_order": "antiferromagnetic", "kind_of_order_is_decided_in_this_method": false}, "notes_on_the_results": {"notes": ["In the calculated order, spins are opposed in half of the Cr–Mn pairs at 3.91 Å and in none of the Cr–Cr pairs at 5.52 Å. The real crystal's pattern can be another.", "Spin–orbit coupling is added to the collinear state by second variation. In r²SCAN the spin moments within atomic spheres are Cr ±3.11, Mn ±4.11, Pt1 ±0.05, Pt2 ±0.23, Pt3 ±0.13 μB. The magnetic atoms are taken to be those of Cr and Mn.", "The easy axis is c. Spins at right angles to it, along [110], cost 0.330 meV per magnetic atom more, so K = 0.89 MJ/m³, to within about 0.24 from the k-points and how they are summed.", "In meV per magnetic atom, the energy along [110] less that along c is made of +0.248 from spin–orbit coupling in second variation with smearing, +0.180 from removing the smearing and −0.097 from the dipolar fields between the atoms (without a sample's shape). Half the change in each element's spin–orbit energy is Cr +0.061, Mn +0.009, Pt +0.206. That splits what two elements cause together equally between them, and would add up to the first part if second order were exact. The shares leave out what removing the smearing adds, so they are at best a rough guide to which element causes the anisotropy.", "Orbital moments are means over a site's atoms, projected on orthogonalised (Löwdin) atomic orbitals, in second variation, and positive where parallel to the atom's spin.", "The dipolar part is summed over the spin density of the run without spin–orbit coupling. It leaves out each atom's field on itself, taking an atom to be all the points that lie nearest to it.", "In its projected form, r²SCAN sees the spin density only along the direction that is being tested, so a tilt of the spins away from that direction has no exchange field.", "The finest k-mesh has 5,400 points. The directions' energies are summed on it by tetrahedra, which have no smearing but converge more slowly with the k-mesh. The density, the spin and orbital moments and the elements' shares have a Gaussian smearing of 0.1 eV. The PAW data and the cutoff, of 627 eV, are the defaults of the DFT code.", "The remaining notes are on the crystal's structure and ground state.", "The magnetic order is undecided, since the lowest states are too close to rank with confidence.", "In its magnetic order, a distortion shifts atoms by up to 0.02 Å, which is averaged out in the structure that is given."]}, "run_times": {"this_property": ["r²SCAN single point (16 atoms, 200 k-points, spin-polarised): 43 s on 8 vCPUs (Intel Xeon).", "NumPy and SciPy, dipolar sum over the spin density: 6 s on 8 vCPUs (Intel Xeon).", "r²SCAN single point with force-theorem magnetic anisotropy, continued from the converged state, 2 runs (16 atoms, 200 k-points, spin-polarised): 14 min (1,600-point k-mesh for the non-self-consistent bands) and 30 min (5,400-point k-mesh for the non-self-consistent bands) on 8 vCPUs (Intel Xeon).", "Together these used 6.0 vCPU-hours."]}}